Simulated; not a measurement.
{"formula": "MgSiF6", "space_group": "R-3", "property": "elastic stiffness", "method": {"name": "r²SCAN, from the stresses under strains of about 1% with the atoms relaxed, at 0 K", "program": "dft", "known_error": "In our tests of r²SCAN on semiconductors and insulators without moments, the bulk modulus was typically 6% from the measured one (167 crystals), and the shear modulus 4%, mostly too high (57)."}, "notes": ["The constants are the independent ones, in Voigt's notation, with x along a and y in the plane of a and b.", "The first three moduli are a polycrystal's, as Hill's means of Reuss's and Voigt's bounds, and they give the sound speeds and the Debye temperature. The hydrostatic bulk modulus is a single crystal's, in the limit of zero pressure. The minimum conductivity is Cahill's estimate of what vibrations alone would carry in the same solid fully disordered, at high temperature, and isn't the crystal's.", "An elastically stable crystal can still have unstable vibrations.", "The remaining notes are on the crystal's structure and ground state.", "The gap of a halide in r²SCAN is typically 25 to 35% too narrow, by our tests."], "caution": "Some of these results are doubtful; see the notes after them.", "values": {"bulk_modulus_GPa": 32.5, "shear_modulus_GPa": 44.7, "young_modulus_GPa": 91.9, "poisson_ratio": 0.03, "elastically_stable": true, "elastic_constants_GPa": {"C11": 79.8, "C12": -25.3, "C13": 27.4, "C33": 121, "C44": 62.6, "C14": -26.1, "C15": -8.4}, "density_g_per_cm3": 3.08, "hydrostatic_bulk_modulus_GPa": 27.3, "bulk_modulus_bounds_GPa": [27.3, 37.8], "shear_modulus_bounds_GPa": [37.0, 52.3], "universal_anisotropy_index": 2.5, "bulk_over_shear_modulus": 0.73, "young_moduli_along_x_y_z_GPa": [55.5, 55.5, 93.8], "linear_compressibilities_along_x_y_z_per_TPa": [18.4, 18.4, -0.06], "longitudinal_sound_speed_km_per_s": 5.47, "transverse_sound_speed_km_per_s": 3.81, "mean_sound_speed_km_per_s": 4.14, "debye_temperature_K": 550, "minimum_lattice_thermal_conductivity_W_per_m_K": 1.5}, "structure": {"cell": {"a": 4.945, "c": 12.714}, "sites": [["Mg", "3a", 0, 0, 0], ["Si", "3b", 0, 0, 0.5], ["F", "18f", 0.0287, 0.4235, 0.2434]], "relaxed_in": "r²SCAN", "starting_structure": "a calculated one, made by putting other elements into a structure from the Materials Project or the Crystallography Open Database and relaxing it with the learned potential PET-OMat"}, "ground_state": {"method": "r²SCAN", "program": "dft", "energy_above_hull_meV_per_atom": 0, "magnetic_order": "none"}, "notes_on_the_results": {"notes": ["The crystal is so anisotropic that its polycrystal's moduli are only a rough guide."]}, "run_times": {"this_property": ["r²SCAN relaxation in a fixed cell for the elastic constants, 2 runs (8 atoms, 6×6×6 k-mesh, 4 steps): 7 to 13 s each on 16 vCPUs (AMD EPYC).", "r²SCAN relaxation in a fixed cell for the elastic constants, 3 runs (8 atoms, 6×6×6 k-mesh): from 8 s (1 step) to 18 s (4 steps) on 4 vCPUs (Intel Xeon), summing to 43 s.", "Together these used 8.2 vCPU-minutes."]}}